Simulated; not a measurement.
{"material": "amorphous Si₆₉Zr₂₄B₇ oxynitride with 30% N", "nominal_atomic_percent": {"B": 2.58, "N": 18.92, "O": 44.16, "Si": 25.47, "Zr": 8.86}, "how_its_cells_were_made": "The learned potential PET-MAD-S 1.6 cooled 6 melts of about 100 atoms (starting temperature 4100 to 4400 K) at 110 to 120 K/ps, with its pressure corrected to DFT's, to 45% of their starting temperature, and then to 300 K in a few ps. VASP, in r²SCAN+rVV10 without spin, then relaxed each glass's atoms and volume at 0 K. Springs kept the hot anions from pairing. So fast a quench leaves more disorder than a real glass has, and the composition may really crystallise or unmix.", "cell": "Number 1 of 6. One cell's values scatter about the glass's.", "atoms_in_the_cell": {"B": 3, "N": 19, "O": 44, "Si": 25, "Zr": 9}, "structure": {"method": "A learned potential's quench, last relaxed in r²SCAN+rVV10 by our DFT code.", "cubic_cell_side_angstrom": 11.004, "positions_angstrom": {"B": [[5.1, 3.6, 9.77], [10.09, 8.7, 1.6], [7.58, 5.94, 3.16]], "N": [[10.02, 1.21, 3.24], [10.18, 3.02, 1.08], [3.57, 5.98, 1.52], [1.82, 7.89, 2.79], [4.73, 8.87, 6.85], [4.2, 0.02, 9.02], [0.46, 5.18, 2.1], [6.9, 10.64, 5.54], [8.49, 2.65, 9.87], [9.73, 10.03, 1.08], [2.44, 5.6, 4.03], [4.96, 4.72, 10.65], [1.61, 2.1, 1.75], [1.78, 6.3, 6.71], [4.45, 3.59, 2.59], [5.82, 9.58, 2.61], [6.64, 6.66, 2.34], [10.02, 7.42, 0.98], [6.69, 8.31, 4.61]], "O": [[10.21, 10.63, 5.79], [0.02, 3.41, 9.15], [1.46, 1.1, 5.32], [10.79, 9.11, 9.76], [10.45, 6.82, 7.98], [1.42, 9.57, 4.93], [3.49, 1.37, 3.66], [3.7, 0.15, 1.38], [9.52, 5.24, 10.18], [7.68, 3.94, 1.16], [2.94, 8.88, 8.73], [1.53, 10.66, 2.61], [8.94, 4.2, 7.74], [6.95, 4.78, 3.73], [5.16, 2.34, 10.3], [4.36, 7.47, 3.67], [9.08, 0.04, 9.56], [0.52, 0.46, 10.52], [2.16, 3.64, 5.88], [7.29, 8.4, 7.31], [5.17, 3.75, 8.38], [8.94, 5.96, 3.17], [5.66, 6.38, 8.12], [10.42, 5.1, 5.85], [2.31, 4.22, 0.12], [8.24, 10.53, 3.37], [10.8, 7.44, 5.28], [6.71, 0.79, 8.84], [5.53, 8.63, 9.37], [8.41, 3.22, 5.28], [0.69, 3.19, 3.81], [7.81, 7.34, 9.61], [8.19, 1.18, 1.2], [4.07, 5.36, 6.47], [10.57, 8.83, 2.97], [5.9, 10.98, 0.16], [8.63, 1.42, 7.31], [1.25, 10.63, 7.42], [5.83, 1.16, 2.57], [5.85, 2.6, 4.71], [2.33, 1.81, 9.33], [3.01, 6.27, 9.58], [10.65, 2.6, 6.18], [6.56, 4.64, 6.31]], "Si": [[6.3, 9.05, 6.15], [4.49, 9.5, 8.41], [5.41, 4.96, 7.35], [2.58, 5.21, 5.67], [11.0, 2.33, 2.48], [9.59, 3.81, 6.32], [6.89, 3.79, 4.99], [0.82, 10.72, 5.88], [2.59, 0.84, 2.37], [9.12, 0.25, 2.18], [3.09, 6.83, 2.95], [0.07, 6.5, 6.54], [6.62, 7.7, 8.61], [1.17, 9.3, 3.35], [5.84, 7.9, 3.19], [10.24, 10.44, 10.49], [1.03, 2.63, 5.31], [5.32, 10.9, 1.65], [3.43, 5.43, 10.89], [5.44, 0.8, 9.83], [9.5, 3.89, 9.23], [8.56, 2.64, 0.61], [4.89, 2.2, 3.4], [6.87, 9.92, 3.97], [8.25, 1.24, 8.86]], "Zr": [[8.73, 0.77, 5.4], [2.07, 10.87, 9.15], [0.15, 6.73, 3.42], [3.31, 7.12, 7.82], [9.68, 5.27, 1.29], [5.7, 4.82, 1.59], [1.13, 2.6, 10.59], [2.33, 4.19, 2.34], [9.76, 7.36, 9.77]]}}, "density": {"method": "The volume that VASP's r²SCAN+rVV10 gave after the learned potential's quench.", "known_error": "It was 4% from the measured density (root mean square) in 45 oxide glasses and dense films.", "g_per_cm3": 3.15}, "thermal_conductivity": {"method": "Calculated by the harmonic theory of Allen and Feldman, in r²SCAN+rVV10 without spin, by our plane-wave PAW DFT code. That relaxed the cell's atoms again at its volume, to 0.003 eV/Å, and found its force constants by perturbation theory, at 500 eV and Γ. They were interpolated to 4×4×4 wavevectors, with the long-ranged forces of the Born charges. A mode's diffusivity sums its couplings to the others by the heat flux, and we gave that sum's delta function a Gaussian's standard deviation of 1.5 meV, which is four spacings of the lower half of the modes. The modes have Bose–Einstein statistics, and the structure is frozen at every temperature. Anharmonicity, the long free paths of sound waves, any electrons' heat and a film's interfaces are left out.", "known_error": "It usually reads low, and it failed its check on films. For about 55 bulk oxide glasses at room temperature, it gave a median 0.8 of the measured value, and 0.65 to 1.1 for eight in ten. About a quarter of those were measured as diffusivities, which we multiplied by our own heat capacities. For 19 oxide and nitride films the median was 0.8 too, but that range was 0.5 to 1.6, and it predicted the changes between one laboratory's films no better than assuming none. In–Zn and In–Ga–Zn oxides read 0.45 to 0.75, and no oxide of Hf or Zr could be checked. Other temperatures are nearly unchecked, and the cold values can be much lower still, as Si₃N₄'s was at 100 K.", "at_300_k_w_per_m_k": 0.84, "along_x_y_and_z_at_300_k_w_per_m_k": [0.83, 0.865, 0.825], "by_temperature_w_per_m_k": {"100 K": 0.406, "150 K": 0.569, "200 K": 0.687, "250 K": 0.774, "300 K": 0.84, "400 K": 0.932, "500 K": 0.99, "600 K": 1.03}}, "dielectric_response": {"method": "Perturbation theory in r²SCAN+rVV10 by our DFT code, on a shifted 2×2×2 mesh, with the ions' part from the harmonic modes at Γ. One soft mode can dominate that part in a cell.", "known_error": "These weren't themselves checked against measurements. In 356 oxide cells both constants were a median 2% above those of a method in VASP, whose static constant erred by about 25% against measured oxides. That one was 1.6 to 1.8 times too high for five of nine films with much La or Zr, and only 0.4 to 0.6 of the four highest measured constants, those of Nb₂O₅, SrTa₂O₆, LaLuO₃ and a bismuth borate.", "electronic_dielectric_constant": 3.27, "static_dielectric_constant": 8.06, "mean_born_charges_e": {"B": 2.32, "N": -2.36, "O": -1.96, "Si": 3.36, "Zr": 4.46}}, "run_times": ["r²SCAN+rVV10 relaxation, perturbation theory with a field and Allen–Feldman sums in our DFT code (100 atoms): 439 s on 16 vCPUs (AMD EPYC)."]}